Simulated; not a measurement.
{"formula": "SbO2", "space_group": "C2/c", "property": "Mössbauer parameters", "of": {"nucleus": "121Sb"}, "method": {"name": "r²SCAN", "program": "dft", "known_error": "In our tests its isomer shifts missed 16 measured ones by 0.5 mm/s on average, and its quadrupole couplings missed 83 measured ones of various elements, three of them Sb's, by 10% in the median."}, "notes": ["The parameters are for atoms at rest. Velocities are for the γ ray of 37.13 keV. The coupling is eQVzz, for the ground level's tabulated quadrupole moment Q of −543 mb (Stone, IAEA, INDC(NDS)-0833, 2021). A site's number counts its element's sites in the structure's order.", "The isomer shift is against InSb, from the density at the nucleus by a straight line that is fitted to the measured shifts of 16 sites. In our tests that line put InSb itself at +0.47 mm/s, and not at zero. How well it ranks similar crystals hasn't been tested.", "Spin–orbit coupling is left out, which can move the gradients at and beside Sb. In our tests it moved some heavy elements' by next to nothing, and Bi's in Bi₂Se₃ by over half.", "The remaining notes are on the crystal's structure and ground state.", "The gap in r²SCAN is typically 20 to 30% too narrow, by our tests."], "caution": "The crystal's structure or ground state is in some doubt; see the notes after the results.", "structure": {"cell": {"a": 12.127, "b": 4.864, "c": 5.406, "beta": 104.21}, "sites": [["Sb", "4c", 0.25, 0.25, 0], ["Sb", "4e", 0, 0.2124, 0.25], ["O", "8f", 0.0938, 0.0876, 0.9657], ["O", "8f", 0.1924, 0.5517, 0.1761]], "relaxed_in": "r²SCAN", "starting_structure": "a calculated one from the Alexandria database"}, "values": {"sites": {"Sb1": {"isomer_shift_mm_per_s": 8.4, "quadrupole_coupling_mm_per_s": -4.54, "Vzz_1e21_V_per_m2": 10.4, "asymmetry": 0.09, "Vzz_axis": "towards a neighbouring O"}, "Sb2": {"isomer_shift_mm_per_s": -6.1, "quadrupole_coupling_mm_per_s": 15.05, "Vzz_1e21_V_per_m2": -34.3, "asymmetry": 0.15, "Vzz_axis": "along b"}}, "mean_isomer_shift_mm_per_s": 1.15}, "ground_state": {"method": "r²SCAN", "program": "dft", "energy_above_hull_meV_per_atom": 0, "magnetic_order": "none"}, "notes_on_the_results": {"notes": ["By Löwdin's projections, Sb1's valence shell holds 0.98 s and 1.75 p electrons, of which the p orbital along the axis of Vzz holds 0.58 electrons, and the two across it 0.59 each on average; Sb2's valence shell holds 1.75 s and 1.77 p electrons, of which the p orbital along the axis of Vzz holds 0.77 electrons, and the two across it 0.50 each on average. These counts move charge from anions to cations, so they compare only between sites with like neighbours, and to about 0.03 electron. In our tests such counts followed large changes of a gradient, but not always those of about 10%. In a few test crystals an s electron was worth about −19 mm/s of shift, and a p electron +1.", "The remaining notes are on the crystal's structure and ground state.", "The crystal's relaxation moved far from the starting structure."]}, "run_times": {"this_property": ["r²SCAN single point with electric field gradients (12 atoms, 240 k-points): 13 s on 4 vCPUs (AMD EPYC).", "r²SCAN single point (12 atoms, 240 k-points): 19 s on 4 vCPUs (AMD EPYC).", "Together these used 2.1 vCPU-minutes."]}}